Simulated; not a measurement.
{"formula": "AgRhF4", "space_group": "C2/c", "property": "effective masses", "method": {"name": "r²SCAN without spin–orbit coupling or phonons, as the bare bands' conductivity masses, averaged over each edge's carriers at 300 K", "program": "The DFT code and BoltzTraP2 26.3.1"}, "notes": ["A carrier's mass is the harmonic mean over directions.", "The distance to the next band is the least at one k-point, among the states within 0.1 eV of the edge.", "Coordinates of k are in the reciprocal axes of the conventional cell.", "The remaining notes are on the crystal's structure and ground state.", "r²SCAN puts Cu's and Ag's filled d levels too high, so such a compound's gap is typically 1 to 2 eV too narrow, and can close."], "caution": "Some of these results are doubtful; see the notes after them.", "values": {"electron_mass_mₑ": 2.8, "electron_masses_by_direction_mₑ": {"at 6° from c": 2.0, "at 6° from the normal to the bc plane": 3.1, "along b": 4.3}, "electron_density_of_states_mass_mₑ": 4.5, "effective_density_of_conduction_states_at_300_K_per_cm3": 2.4e+20, "conduction_bottom_at": "near k = (0.16, 0.02, 0.39)", "distance_to_the_next_conduction_band_eV": 0.0, "hole_mass_mₑ": 4.4, "hole_masses_by_direction_mₑ": {"at 8° from a": 2.2, "at 8° from the normal to the ab plane": 6.8, "along b": 13}, "hole_density_of_states_mass_mₑ": 7.5, "effective_density_of_valence_states_at_300_K_per_cm3": 5.1e+20, "valence_top_at": "near k = (0.1, 0, −0.26)", "distance_to_the_next_valence_band_eV": 0.15}, "structure": {"cell": {"a": 7.346, "b": 11.156, "c": 5.335, "beta": 127.99}, "sites": [["Ag", "4e", 0, 0.1803, 0.25], ["Rh", "4e", 0, 0.5668, 0.25], ["F", "8f", 0.1803, 0.3126, 0.7269], ["F", "8f", 0.1916, 0.4417, 0.2253]], "relaxed_in": "r²SCAN", "starting_structure": "a calculated one from the Alexandria database"}, "ground_state": {"method": "r²SCAN", "program": "dft", "energy_above_hull_meV_per_atom": 48, "magnetic_order": "none"}, "notes_on_the_results": {"notes": ["The gap of these bands, 1.61 eV, is well under HSE06's with spin–orbit coupling, 3.23, but HSE06 can overstate the gaps of such compounds, so either may be the nearer.", "The remaining notes are on the crystal's structure and ground state.", "Another structure of this formula, one built by analogy with a form of LiCoF₄, in space group P2_1/c, lies 43 meV per atom below the crystal."], "on_the_method": {"known_error": "We have no test on bands as narrow as its holes', whose masses depend strongly on the functional, and whose real carriers often hop as small polarons."}}, "run_times": {"this_property": ["r²SCAN single point with band energies, 2 runs (12 atoms, 48 k-points): 7 s (bands at 2 k-points) and 16 s (bands at 97 k-points) on 4 vCPUs.", "r²SCAN single point with band energies, 4 runs (12 atoms, 48 k-points): from 7 s (bands at 122 k-points) to 16 s (bands at 320 k-points) on 16 vCPUs (AMD EPYC), summing to 48 s.", "BoltzTraP2, band interpolation and Boltzmann transport (12 atoms, 6 bands, 465 irreducible k-points): 8 s on 4 vCPUs (AMD EPYC).", "Together these used 15 vCPU-minutes."]}}